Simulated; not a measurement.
{"material": "amorphous SiO₂/largely crystalline HfO₂ with an oxide layer of Ag, at 10.9×10¹⁴ cations/cm²", "family": "thinner and thicker dipole layers between amorphous silica and largely crystalline hafnia", "design": {"dopant": "Ag", "codopant": null, "share": 50, "cations": 12}, "added_cations_1e14_per_cm2": {"Ag": 10.88}, "method": "Learned potentials made this structure. NEP89 quenched the two films, and PET-MAD relaxed them, and then, with every mass set to 25 u, melted the middle of the stack at 5000 K, held it at 3200 K for 4.5 ps, cooled it to 1400 K in 9 ps and then to 100 K, and relaxed it. r²SCAN at 500 eV (PAW, Γ point, dipole correction) then relaxed it for up to 12 steps, towards 0.12 eV/Å. Atoms tagged 0 stayed where the potentials put them, and those tagged 2 moved as one body. The undoped stacks' and crystalline oxides' values were calculated beforehand in the DFT code, with the same PAW files. A threshold shift is the vacuum step of a blank, which is the same stack with a layer of HfO₂, less this stack's. The blank's layer has as many cations as this one. What HSE06 adds to the blank is taken from a blank with eight. No cell was tested for whether bonds still join the silica to the hafnia.", "check_against_measurements": "At this dose the method failed its check. With La, Al and Y, mean shifts from the blank were 0.37 V off, where predicting no shift gives 0.29, though the three came out in the measured order. From the stack with no layer, which wasn't the check's zero, they were 0.20 V off. The measured values were interpolated or scaled from other doses, and the other elements and quantities are unchecked at this one. No measured shift was compared for Ag.", "limits": "There is no silicon channel, gate metal or fixed charge, and the layer was put at the interface by hand. The potentials have no explicit long-range electrostatics. PET-MAD's energies favour large dipoles more than r²SCAN's do, so it probably exaggerates differences between layers. The slab's free faces can set its gap. The melt's height is fixed by an assumed volume for each oxide, which the added thickness mostly repeats.", "note": "This is one small glass. Its step scatters from glass to glass by 0.6 to 1.2 V, depending on the layer, so only the mean of many is a prediction. A state's shares are as the DFT code divides it among the atoms, and another division would give other shares.", "zero_of_the_shifts": "The blank only adds HfO₂ to HfO₂, which should shift nothing, yet its vacuum step lies 0.41 ± 0.05 V from that of the stack with no layer, for an unknown cause. So the zero of these shifts is unsure by about that much, and those from the blank were mostly more negative than the measured ones.", "threshold_shift_of_all_cells_V": {"mean": -1.134, "standard_error": 0.082, "cells": 111, "mean_from_the_stack_with_no_layer": -0.73}, "r2SCAN": {"vacuum_step_hafnia_less_silica_eV": -1.314, "slab_gap_eV": 0.833, "highest_filled_state_shares": {"O": 0.34, "Si": 0.02, "Hf": 0.01, "Ag": 0.63}, "lowest_empty_state_shares": {"O": 0.32, "Si": 0.01, "Hf": 0.03, "Ag": 0.63}, "threshold_shift_V": 0.172, "largest_force_left_eV_per_angstrom": 0.106, "dopants": {"Ag": {"effective_coordination_number": 2.87, "oxygen_bond_angstrom": 2.27, "share_of_its_oxygens_on_Si": 0.43, "share_of_its_oxygens_on_Hf": 0.74}}, "Si_O_Si_bridges": 42, "oxygens_on_one_Si": 12, "O_O_bonds": 0}, "structure_from_the_learned_potentials": {"cell_angstrom": [10.5, 10.5, 30.0], "elements": "O O O O O O Si O Si Si Si O O O O O Si Si Si O O O O O O Si Si Si O O O Si O O O O Si O O O O Si O O O O Si Si O O Si Si O O Si O O O O O Si Si Si Si O O O Si O O O Si O O Hf O O Hf O Hf O O O Hf O Hf O O O O Hf O Hf Hf Hf Hf O O O O O O Hf O O O Hf O Hf O O O O Hf O O Hf Hf O O O Hf O O Hf O Hf O O O Hf Hf O O O Hf Hf O O O O Hf O O Ag Ag Ag Ag Ag O Ag O Ag Ag O Ag Ag Ag O Ag O O", "tags": "101110011011010001010010011000100001011110010000100011110011111001010101211122122221221112212111211211222111121122221212211221122111221221112221111111111111111111", "positions_angstrom": [[8.052, 2.514, 10.249], [5.072, 6.774, 6.74], [8.184, 6.578, 10.354], [7.69, 4.475, 11.774], [4.581, 7.256, 18.909], [7.881, 7.636, 6.403], [1.552, 8.604, 6.745], [6.58, 8.387, 11.128], [4.14, 5.455, 10.058], [4.148, 9.952, 6.578], [7.281, 0.974, 13.83], [0.274, 0.032, 12.896], [2.979, 3.093, 6.647], [3.341, 6.568, 10.934], [3.766, 5.393, 8.47], [9.77, 1.144, 8.835], [4.413, 2.364, 6.879], [7.686, 9.538, 11.403], [8.202, 1.289, 9.238], [3.89, 3.949, 10.594], [1.189, 4.68, 8.229], [5.832, 3.13, 6.571], [8.099, 0.688, 15.205], [2.469, 7.542, 7.61], [9.342, 5.638, 5.682], [0.237, 9.439, 11.727], [4.21, 2.536, 11.367], [9.357, 4.074, 6.128], [6.7, 7.83, 8.594], [0.802, 9.751, 7.609], [0.984, 6.606, 10.181], [0.252, 5.694, 9.09], [4.373, 0.968, 6.03], [9.897, 6.681, 8.09], [2.63, 5.498, 6.147], [9.178, 8.928, 11.625], [3.447, 0.871, 9.032], [1.863, 5.94, 12.938], [0.661, 9.948, 10.242], [5.812, 2.53, 11.561], [5.671, 5.963, 10.193], [7.42, 2.819, 6.851], [1.883, 1.278, 8.849], [3.485, 2.546, 12.787], [0.444, 3.66, 6.041], [4.423, 2.023, 8.467], [1.805, 4.212, 6.772], [0.62, 0.262, 8.848], [7.215, 10.235, 12.793], [3.784, 10.035, 8.17], [9.432, 7.019, 6.55], [6.34, 7.835, 7.017], [3.902, 9.101, 15.025], [9.851, 4.721, 10.055], [6.731, 7.17, 10.064], [1.353, 8.274, 12.054], [8.34, 2.939, 5.442], [7.462, 1.465, 7.784], [4.63, 3.542, 15.417], [3.774, 1.106, 10.623], [1.838, 6.794, 11.544], [8.908, 5.402, 11.19], [3.722, 6.769, 17.573], [3.541, 6.37, 7.195], [8.438, 3.956, 7.527], [7.679, 10.5, 10.082], [2.795, 9.296, 5.873], [7.357, 2.917, 11.643], [5.598, 9.187, 6.453], [5.753, 1.254, 14.34], [0.24, 7.899, 6.006], [4.967, 1.985, 15.563], [7.826, 3.03, 22.539], [7.066, 8.719, 19.696], [3.066, 6.445, 20.297], [1.508, 7.82, 20.176], [7.826, 10.032, 22.54], [3.988, 1.277, 23.036], [4.82, 6.495, 16.425], [1.322, 6.526, 24.132], [7.87, 1.279, 24.497], [10.354, 6.528, 22.738], [10.353, 3.028, 22.74], [7.248, 10.434, 16.889], [2.617, 4.776, 24.508], [1.323, 3.026, 24.132], [0.316, 10.3, 19.731], [6.58, 3.657, 19.747], [8.873, 1.27, 20.914], [7.87, 4.778, 24.495], [6.577, 3.025, 24.126], [3.898, 8.488, 20.92], [9.24, 4.777, 23.024], [2.546, 3.158, 20.397], [5.181, 9.248, 19.38], [8.697, 9.881, 20.179], [0.176, 1.276, 24.552], [1.086, 10.441, 16.945], [8.75, 10.463, 18.169], [5.43, 1.275, 24.558], [7.412, 8.653, 16.026], [1.424, 5.133, 20.422], [1.323, 10.025, 24.132], [0.176, 4.778, 24.554], [2.576, 6.53, 22.55], [8.92, 2.664, 18.483], [8.387, 3.145, 20.292], [9.184, 4.887, 20.86], [0.007, 1.403, 18.143], [10.352, 10.026, 22.741], [3.697, 2.909, 18.765], [3.219, 1.242, 20.925], [5.101, 10.026, 22.745], [6.576, 6.525, 24.125], [2.617, 1.28, 24.509], [5.429, 8.275, 24.557], [5.526, 2.364, 18.747], [9.24, 1.277, 23.024], [0.98, 2.436, 19.482], [2.575, 3.031, 22.549], [7.827, 6.53, 22.539], [10.417, 6.456, 20.206], [2.888, 5.607, 18.297], [2.618, 8.279, 24.506], [3.989, 8.276, 23.035], [6.014, 0.637, 19.475], [3.021, 9.945, 16.741], [5.43, 4.776, 24.557], [7.869, 8.278, 24.494], [9.911, 6.403, 18.292], [2.154, 9.93, 20.461], [5.541, 8.062, 15.444], [0.175, 8.275, 24.554], [5.101, 3.026, 22.745], [0.445, 2.635, 16.561], [6.577, 10.025, 24.126], [9.24, 8.276, 23.024], [6.106, 7.081, 13.879], [3.645, 1.22, 16.047], [2.696, 7.91, 17.059], [5.101, 6.525, 22.743], [3.988, 4.776, 23.036], [2.575, 10.032, 22.55], [3.927, 4.745, 20.948], [0.363, 8.366, 17.658], [8.098, 6.682, 13.577], [1.922, 1.238, 12.86], [6.818, 6.509, 20.479], [5.668, 5.056, 14.365], [7.927, 2.216, 13.005], [0.166, 5.544, 14.545], [3.262, 10.045, 18.797], [0.082, 1.094, 14.925], [2.682, 7.515, 14.231], [9.714, 5.938, 12.476], [2.928, 4.358, 14.023], [10.29, 4.571, 17.173], [8.865, 6.946, 16.297], [6.071, 1.803, 16.848], [2.484, 3.69, 16.806], [9.391, 8.155, 20.909], [5.351, 9.52, 17.28]]}, "structure_after_r2SCAN": {"cell_angstrom": [10.5, 10.5, 30.0], "elements": "O O O O O O Si O Si Si Si O O O O O Si Si Si O O O O O O Si Si Si O O O Si O O O O Si O O O O Si O O O O Si Si O O Si Si O O Si O O O O O Si Si Si Si O O O Si O O O Si O O Hf O O Hf O Hf O O O Hf O Hf O O O O Hf O Hf Hf Hf Hf O O O O O O Hf O O O Hf O Hf O O O O Hf O O Hf Hf O O O Hf O O Hf O Hf O O O Hf Hf O O O Hf Hf O O O O Hf O O Ag Ag Ag Ag Ag O Ag O Ag Ag O Ag Ag Ag O Ag O O", "tags": "101110011011010001010010011000100001011110010000100011110011111001010101211122122221221112212111211211222111121122221212211221122111221221112221111111111111111111", "positions_angstrom": [[8.043, 2.538, 10.212], [5.072, 6.774, 6.74], [8.172, 6.541, 10.298], [7.713, 4.474, 11.791], [4.295, 7.338, 18.538], [7.881, 7.636, 6.403], [1.552, 8.604, 6.745], [6.581, 8.364, 11.086], [4.126, 5.448, 10.059], [4.148, 9.952, 6.578], [7.216, 0.949, 13.729], [0.235, 0.012, 12.834], [2.979, 3.093, 6.647], [3.352, 6.583, 10.927], [3.766, 5.393, 8.47], [9.77, 1.144, 8.835], [4.413, 2.364, 6.879], [7.697, 9.503, 11.346], [8.202, 1.289, 9.238], [3.834, 3.951, 10.595], [1.189, 4.68, 8.229], [5.832, 3.13, 6.571], [7.968, 0.702, 15.137], [2.469, 7.542, 7.61], [9.342, 5.638, 5.682], [0.236, 9.408, 11.687], [4.182, 2.538, 11.361], [9.357, 4.074, 6.128], [6.7, 7.83, 8.594], [0.802, 9.751, 7.609], [0.999, 6.651, 10.127], [0.252, 5.694, 9.09], [4.373, 0.968, 6.03], [9.897, 6.681, 8.09], [2.63, 5.498, 6.147], [9.184, 8.884, 11.549], [3.447, 0.871, 9.032], [1.729, 5.832, 12.802], [0.685, 9.914, 10.215], [5.793, 2.586, 11.506], [5.669, 5.926, 10.187], [7.42, 2.819, 6.851], [1.883, 1.278, 8.849], [3.48, 2.53, 12.788], [0.444, 3.66, 6.041], [4.423, 2.023, 8.467], [1.805, 4.212, 6.772], [0.62, 0.262, 8.848], [7.23, 10.182, 12.737], [3.784, 10.035, 8.17], [9.432, 7.019, 6.55], [6.34, 7.835, 7.017], [3.62, 9.179, 14.711], [9.89, 4.736, 10.108], [6.718, 7.137, 10.04], [1.35, 8.254, 12.065], [8.34, 2.939, 5.442], [7.462, 1.465, 7.784], [4.651, 3.641, 15.12], [3.781, 1.101, 10.616], [1.836, 6.789, 11.504], [8.903, 5.426, 11.198], [3.425, 6.828, 17.223], [3.541, 6.37, 7.195], [8.438, 3.956, 7.527], [7.677, 10.498, 10.06], [2.795, 9.296, 5.873], [7.34, 2.932, 11.599], [5.598, 9.187, 6.453], [5.653, 1.216, 14.114], [0.24, 7.899, 6.006], [4.851, 2.06, 15.254], [7.604, 3.061, 22.237], [6.853, 8.771, 19.288], [2.854, 6.478, 19.979], [1.29, 7.859, 19.887], [7.603, 10.062, 22.238], [3.765, 1.307, 22.734], [4.502, 6.567, 16.056], [1.1, 6.556, 23.83], [7.647, 1.309, 24.195], [10.132, 6.558, 22.436], [10.131, 3.058, 22.438], [7.0, 10.452, 16.744], [2.394, 4.807, 24.206], [1.1, 3.056, 23.83], [0.106, 10.32, 19.459], [6.351, 3.676, 19.476], [8.662, 1.303, 20.617], [7.647, 4.808, 24.193], [6.354, 3.056, 23.824], [3.696, 8.516, 20.615], [9.017, 4.807, 22.722], [2.338, 3.191, 20.099], [4.934, 9.272, 19.058], [8.495, 9.92, 19.896], [-0.046, 1.306, 24.25], [0.929, 10.591, 16.662], [8.586, 10.493, 17.915], [5.208, 1.306, 24.256], [7.132, 8.688, 15.823], [1.212, 5.166, 20.125], [1.1, 10.056, 23.83], [-0.047, 4.808, 24.252], [2.354, 6.56, 22.248], [8.687, 2.705, 18.201], [8.159, 3.174, 20.01], [8.969, 4.918, 20.554], [-0.213, 1.452, 17.849], [10.13, 10.056, 22.439], [3.487, 2.959, 18.465], [3.044, 1.273, 20.617], [4.878, 10.056, 22.443], [6.354, 6.555, 23.823], [2.395, 1.31, 24.207], [5.207, 8.305, 24.255], [5.317, 2.427, 18.42], [9.017, 1.307, 22.722], [0.77, 2.468, 19.194], [2.352, 3.061, 22.247], [7.605, 6.56, 22.237], [10.208, 6.487, 19.948], [2.618, 5.665, 17.976], [2.395, 8.309, 24.204], [3.766, 8.306, 22.733], [5.857, 0.655, 19.023], [2.857, 10.073, 16.409], [5.207, 4.806, 24.255], [7.646, 8.308, 24.192], [9.676, 6.448, 18.041], [1.945, 9.958, 20.167], [5.26, 8.154, 15.116], [-0.047, 8.305, 24.252], [4.878, 3.056, 22.443], [0.194, 2.751, 16.299], [6.354, 10.055, 23.824], [9.018, 8.306, 22.722], [5.9, 7.193, 13.584], [3.487, 1.36, 15.749], [2.384, 7.976, 16.707], [4.879, 6.556, 22.441], [3.765, 4.806, 22.734], [2.352, 10.062, 22.248], [3.706, 4.788, 20.634], [0.154, 8.534, 17.494], [7.95, 6.9, 13.442], [1.937, 1.181, 12.851], [6.716, 6.58, 20.117], [5.767, 5.098, 14.022], [7.908, 2.18, 12.93], [-0.021, 5.439, 14.452], [3.032, 10.073, 18.5], [-0.124, 1.287, 14.638], [2.018, 7.412, 14.472], [9.625, 6.061, 12.488], [3.005, 4.532, 13.886], [10.086, 4.613, 17.04], [8.613, 7.064, 16.172], [5.912, 1.857, 16.562], [2.287, 3.717, 16.519], [9.152, 8.175, 20.608], [5.041, 9.572, 16.963]]}, "run_times": ["melt and quench of 2 cells with the learned potential PET-MAD, 64 runs (162 atoms): 2,714 to 6,648 s each on 4 vCPUs (AMD EPYC, Intel Xeon).", "r²SCAN relaxation, 126 runs (162 atoms): 126 to 1,139 s each on 16 vCPUs (AMD EPYC, Intel Xeon).", "HSE06 single point, 3 runs (162 atoms): 479 to 527 s each on 16 vCPUs (AMD EPYC)."]}